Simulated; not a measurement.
{"material": "amorphous Zn₇₀Ga₃₀ oxide", "family": "amorphous oxide semiconductors", "design": {"base": "Zn", "second": "Ga", "second_percent": 30, "third": null, "third_percent": 0, "fourth": null, "fourth_percent": 0}, "nominal_atomic_percent": {"Ga": 13.95, "O": 53.49, "Zn": 32.56}, "method": "One cell of this glass, which learned potentials quenched from the melt and DFT then relaxed. One cell's values scatter about the glass's. Springs kept the hot anions from pairing. So fast a quench leaves more disorder than a real glass has, and the composition may really crystallise or unmix. VASP then calculated the cells in r²SCAN+rVV10 at one k-point, without spin. A cell counts as relaxed if no force is over 0.15 eV/Å. A learned potential proposes how the ions follow a strain or a field, and directions in which it slides are pinned. That can leave one cell's modulus a fifth too high. The moduli are Voigt's averages, an upper bound. Neighbours are counted within 1.32 times the cation's usual distance to its three nearest anions, and their means are over the cations. The mean bond length averages each kind of bond's median. The formation energy is from the elements' crystals and molecules, whose runs had their own cutoff and k-meshes, with no correction. The electrons' responses are plain r²SCAN's. ε∞ is from our DFT code, by perturbation theory on a 3×3×3 mesh, with the cells as VASP had relaxed them. The ions' part of κ is VASP's, with Born charges from a finite field at one k-point. The spectrum is VASP's, of independent electrons on a 3×3×3 mesh, with the empty bands raised by HSE06's shift. Tauc's line is fitted where α is 30,000 to 200,000 per cm, and no gap is given where it ends well below the cells' lowest transitions. The index is at 633 nm, from our DFT code's ε∞, with that spectrum's dispersion.", "check_against_measurements": {"summary": "Against measurements on dense films and bulk glasses of oxides and oxynitrides, this method's mean error, and its root-mean-square error in a change, were: density 1% low and 5% (45 cases); Young's modulus 18% low and 21% (29 cases); index 1% high and 3% (34 cases); dielectric constant κ 3% low and 37% (76 cases); Tauc gap 13% low and 23% (31 cases, and 1 with no value). Over amorphous materials of all sorts, they were 1% high and 2% for 50 bond lengths, and 1% high and 13% for 53 coordination numbers. No formation energy or thermal conductivity was compared. Those cases had ε∞ from VASP's finite field at one k-point, so the index and κ with our DFT code's ε∞ haven't been compared with measurements.", "properties": {"density": {"bar": "met", "least_change_taken_as_resolved": "12%"}, "Young's modulus": {"bar": "missed, with an error in a change of 21% (23% among films), against a bar of 11% and 64% for predicting no change", "least_change_taken_as_resolved": "26%"}, "refractive index": {"bar": "missed, with an error in a change of 4.1% among films, against a bar of 3.5% and 19% for predicting no change", "least_change_taken_as_resolved": "7%"}, "dielectric constant κ": {"bar": "missed, with an error in a change of 37% (45% among films), against a bar of 15% and 90% for predicting no change", "least_change_taken_as_resolved": "57%"}, "mean bond length": {"bar": "missed, with an error in a change of 2.7% among films, against a bar of 2% and 22% for predicting no change", "least_change_taken_as_resolved": "4%"}, "mean coordination number": {"bar": "missed, with an error in a change of 13% (15% among films), against a bar of 10% and 69% for predicting no change", "least_change_taken_as_resolved": "17%"}}}, "atoms_in_the_cell": {"Ga": 14, "O": 54, "Zn": 33}, "density_g_per_cm3": 5.466, "youngs_modulus_gpa": 92.379, "mean_coordination": 4.255, "mean_bond_length_angstrom": 1.955, "formation_energy_ev_per_atom": -1.703, "static_dielectric_constant": 13.08, "refractive_index": 2.039, "bulk_modulus_gpa": 98.223, "shear_modulus_gpa": 34.386, "electronic_dielectric_constant": 3.966, "hse06_gap_between_levels_at_gamma_ev": 2.735, "failures": [], "structure_from_the_learned_potential": {"cubic_cell_side_angstrom": 10.729, "positions_angstrom": {"Ga": [[2.365, 7.828, 0.982], [4.125, 1.918, 5.555], [2.901, 4.338, 0.418], [4.051, 6.268, 9.414], [9.212, 9.021, 8.234], [0.332, 5.376, 1.903], [8.314, 2.553, 1.002], [4.965, 9.705, 2.358], [3.115, 8.254, 7.345], [3.851, 0.577, 8.021], [1.168, 2.139, 4.99], [6.69, 6.866, 8.329], [6.037, 9.66, 8.077], [7.728, 4.063, 9.033]], "O": [[5.7, 0.714, 8.669], [8.059, 10.558, 3.971], [8.52, 7.803, 1.072], [5.524, 5.28, 4.475], [1.43, 8.958, 7.343], [4.209, 9.389, 8.293], [9.354, 9.265, 6.415], [7.454, 8.768, 8.786], [2.623, 6.769, 8.32], [10.237, 7.82, 9.173], [1.739, 9.207, 10.662], [6.687, 3.416, 7.673], [1.751, 3.806, 9.73], [9.401, 3.305, 8.747], [5.484, 7.41, 9.703], [3.102, 6.282, 0.356], [3.842, 8.009, 5.681], [3.372, 8.634, 2.316], [9.992, 10.533, 9.131], [2.349, 0.845, 9.08], [10.249, 5.542, 3.545], [7.911, 5.855, 9.228], [2.522, 5.822, 4.147], [4.458, 4.457, 10.004], [5.928, 2.273, 5.306], [0.7, 7.165, 1.585], [6.42, 10.157, 6.35], [1.606, 4.112, 1.725], [6.498, 9.624, 1.276], [10.588, 6.166, 6.462], [8.332, 7.496, 4.096], [10.129, 2.123, 0.686], [1.945, 0.887, 2.045], [2.923, 2.635, 4.384], [0.531, 0.381, 4.881], [3.64, 0.257, 6.162], [5.746, 8.581, 3.768], [3.78, 2.53, 7.37], [5.094, 5.807, 7.726], [7.059, 7.144, 6.509], [4.173, 3.611, 1.877], [7.79, 2.717, 2.749], [7.214, 3.679, 0.047], [8.5, 4.383, 5.538], [10.699, 2.802, 3.794], [6.469, 6.104, 1.563], [9.723, 4.796, 0.782], [0.929, 8.524, 4.034], [10.106, 9.818, 1.796], [0.822, 2.913, 6.622], [7.924, 1.062, 10.566], [4.431, 0.424, 0.914], [8.711, 1.521, 6.774], [4.934, 0.483, 3.544]], "Zn": [[6.521, 6.786, 3.374], [1.94, 2.724, 8.182], [9.657, 3.353, 6.726], [8.768, 6.372, 5.765], [3.771, 4.522, 3.591], [10.66, 3.693, 10.214], [4.871, 3.871, 8.187], [1.156, 9.964, 8.945], [2.78, 7.722, 3.979], [2.635, 0.183, 0.302], [10.107, 7.562, 3.306], [0.507, 9.275, 5.745], [9.088, 3.856, 3.736], [0.869, 10.281, 3.019], [10.271, 8.237, 0.346], [7.562, 8.933, 5.257], [0.696, 6.878, 8.022], [5.161, 6.563, 5.884], [9.313, 0.399, 5.335], [8.194, 9.368, 2.387], [6.763, 1.466, 6.959], [6.782, 1.292, 3.73], [5.675, 4.464, 0.961], [8.955, 1.379, 8.728], [9.707, 0.217, 0.35], [4.847, 9.75, 5.156], [6.604, 4.096, 5.62], [6.558, 7.86, 0.485], [3.769, 1.703, 2.428], [0.732, 2.386, 2.087], [8.23, 5.936, 0.539], [6.101, 0.452, 10.701], [0.907, 5.603, 5.028]]}}, "structure_relaxed_by_dft": {"cubic_cell_side_angstrom": 10.669, "positions_angstrom": {"Ga": [[2.36, 7.777, 0.979], [4.109, 1.88, 5.476], [2.917, 4.287, 0.441], [4.044, 6.196, 9.378], [9.165, 8.953, 8.181], [0.344, 5.309, 1.947], [8.326, 2.587, 0.968], [4.929, 9.663, 2.344], [3.081, 8.173, 7.339], [3.806, 0.601, 7.97], [1.162, 2.148, 4.943], [6.655, 6.855, 8.282], [5.988, 9.638, 8.06], [7.696, 4.062, 8.945]], "O": [[5.646, 0.756, 8.628], [8.021, 10.524, 3.942], [8.483, 7.736, 1.087], [5.471, 5.261, 4.429], [1.384, 8.852, 7.319], [4.158, 9.343, 8.271], [9.298, 9.21, 6.359], [7.41, 8.742, 8.764], [2.6, 6.657, 8.283], [10.159, 7.738, 9.137], [1.736, 9.147, 10.587], [6.66, 3.397, 7.595], [1.764, 3.832, 9.672], [9.387, 3.32, 8.688], [5.442, 7.384, 9.66], [3.124, 6.222, 0.4], [3.799, 7.957, 5.664], [3.336, 8.599, 2.329], [9.934, 10.47, 9.071], [2.296, 0.883, 9.028], [10.2, 5.506, 3.581], [7.908, 5.854, 9.161], [2.48, 5.751, 4.183], [4.465, 4.388, 9.951], [5.899, 2.273, 5.244], [0.694, 7.086, 1.561], [6.37, 10.138, 6.324], [1.62, 4.051, 1.754], [6.473, 9.592, 1.27], [10.469, 5.952, 6.533], [8.284, 7.471, 4.063], [10.121, 2.077, 0.635], [1.94, 0.863, 2.032], [2.903, 2.63, 4.313], [0.567, 0.379, 4.857], [3.572, 0.24, 6.113], [5.715, 8.538, 3.756], [3.745, 2.525, 7.286], [5.085, 5.761, 7.68], [7.003, 7.158, 6.457], [4.172, 3.579, 1.876], [7.711, 2.734, 2.693], [7.185, 3.674, 0.012], [8.409, 4.395, 5.48], [10.577, 2.758, 3.765], [6.435, 6.065, 1.556], [9.636, 4.676, 0.864], [0.922, 8.453, 4.009], [10.064, 9.741, 1.79], [0.855, 3.028, 6.531], [7.898, 1.075, 10.481], [4.404, 0.444, 0.906], [8.701, 1.569, 6.712], [4.889, 0.49, 3.548]], "Zn": [[6.491, 6.74, 3.36], [1.92, 2.769, 8.112], [9.629, 3.471, 6.682], [8.715, 6.362, 5.72], [3.741, 4.49, 3.581], [10.628, 3.69, 10.154], [4.849, 3.821, 8.135], [1.142, 9.925, 8.879], [2.752, 7.639, 3.974], [2.609, 0.207, 0.278], [10.045, 7.515, 3.259], [0.515, 9.236, 5.708], [8.991, 3.853, 3.699], [0.91, 10.183, 2.992], [10.224, 8.194, 0.34], [7.512, 8.912, 5.226], [0.676, 6.768, 8.017], [5.115, 6.526, 5.849], [9.287, 0.449, 5.275], [8.149, 9.319, 2.378], [6.754, 1.46, 6.878], [6.74, 1.305, 3.671], [5.678, 4.403, 0.987], [8.935, 1.393, 8.651], [9.635, 0.191, 0.344], [4.797, 9.678, 5.138], [6.533, 4.091, 5.593], [6.537, 7.822, 0.486], [3.732, 1.703, 2.422], [0.713, 2.338, 2.077], [8.195, 5.88, 0.536], [6.074, 0.499, 10.643], [0.888, 5.443, 5.091]]}}, "run_times": ["r²SCAN response to a field in our DFT code, 4 runs (99 to 101 atoms): 24 to 27 s each on one H100."]}